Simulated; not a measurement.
{"formula": "BaCaSn2Cl8", "space_group": "P-1", "property": "Bader charges", "method": {"name": "r²SCAN+rVV10, with Bader's analysis of the density", "program": "our DFT code", "known_error": "In our tests on over 100 crystals, our DFT code's and VASP's mean charges of an element differed by 0.01 e in the median, and by about 0.3 e at most, in perchlorates, where our DFT code's match a calculation with all the electrons."}, "notes": ["Sites are numbered by element in the order of the structure's list, and are given only where an element's atoms differ by 0.05 e or more.", "A Bader charge is not an oxidation state: in a salt it's usually smaller, and in an alloy it also counts how the atoms share the space.", "Our own script averages the atoms' charges, and gives any maximum of the density on a bond between two like atoms of a non-metal or metalloid to those atoms.", "The values leave out spin–orbit coupling.", "The remaining notes are on the crystal's structure and ground state.", "The gap of a halide in r²SCAN+rVV10 is typically 25 to 35% too narrow, by our tests."], "values": {"mean_charges_e": {"Ba": 1.63, "Ca": 1.61, "Sn": 1.35, "Cl": -0.74}, "charges_of_unlike_sites_e": {"Cl1": -0.77, "Cl2": -0.77, "Cl3": -0.71, "Cl4": -0.72}, "mean_basin_volumes_Å3": {"Ba": 28.1, "Ca": 13.5, "Sn": 25.0, "Cl": 33.9}}, "structure": {"cell": {"a": 6.07, "b": 6.647, "c": 9.113, "alpha": 88.07, "beta": 90.45, "gamma": 89.39}, "sites": [["Ba", "1a", 0, 0, 0], ["Ca", "1b", 0, 0, 0.5], ["Sn", "2i", 0.5226, 0.4974, 0.2611], ["Cl", "2i", 0.2129, 0.814, 0.279], ["Cl", "2i", 0.2748, 0.8856, 0.7313], ["Cl", "2i", 0.2592, 0.3348, 0.4535], ["Cl", "2i", 0.2622, 0.3765, 0.0539]], "relaxed_in": "r²SCAN+rVV10", "starting_structure": "a calculated one from the Alexandria database"}, "ground_state": {"method": "r²SCAN+rVV10", "program": "our DFT code", "energy_above_hull_meV_per_atom": 68, "magnetic_order": "none"}, "run_times": {"this_property": ["Our DFT code, r²SCAN+rVV10 single point with Bader charges (12 atoms, 96 k-points): 26 s on 16 vCPUs (Intel Xeon)."]}}